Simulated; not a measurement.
{"formula": "Ca2LaVN4", "space_group": "Pmn2_1", "property": "large polarons", "method": {"name": "r²SCAN, by Fröhlich's model and Feynman's solution of it, from the band masses, the Born charges and the vibrations at Γ", "program": "dft", "known_error": "In our tests on six simple semiconductors and halides, the electrons' coupling lay within 20% of the value that follows from measurements in five (listed by Devreese, arXiv:cond-mat/0004497) and was half of it in CuCl (whose measured phonon we took from memory), and holes, edges of d or f bands and compounds of Pb, Bi or Po weren't tested."}, "notes": ["Masses are in electron masses, at the polar phonons' energy from each band edge, and α is the Fröhlich coupling. The model leaves out short-range forces, which can trap a carrier whatever its α.", "Here k is in the reciprocal vectors of the cell that is given.", "The remaining notes are on the crystal's structure and ground state.", "The gap in r²SCAN is typically 20 to 30% too narrow, by our tests."], "caution": "Some of these results are doubtful; see the notes after them.", "values": {"electron_frohlich_coupling": 1.86, "electron_polaron_binding_meV": 120, "electron_polaron_mass_m_e": 1.9, "hole_frohlich_coupling": 2.29, "hole_polaron_binding_meV": 146, "hole_polaron_mass_m_e": 2.9, "mean_longitudinal_polar_phonon_meV": 62}, "structure": {"cell": {"a": 7.384, "b": 6.689, "c": 5.369}, "sites": [["Ca", "4b", 0.2435, 0.1618, 0], ["La", "2a", 0, 0.3708, 0.498], ["V", "2a", 0, 0.6851, 0.0347], ["N", "2a", 0, 0.4117, 0.979], ["N", "2a", 0, 0.6952, 0.3654], ["N", "4b", 0.2119, 0.8107, 0.9446]], "relaxed_in": "r²SCAN", "starting_structure": "a calculated one from the Alexandria database"}, "ground_state": {"method": "r²SCAN", "program": "dft", "energy_above_hull_meV_per_atom": 54, "magnetic_order": "none"}, "notes_on_the_results": {"notes": ["ε∞ is 5.81 and ε₀ is 15.7, and 1/ε∞ − 1/ε₀, as a mean over directions, is 0.107. The longitudinal polar modes that screen most lie between 35 and 94 meV.", "Electrons, at the zone-boundary point k = (0, 0.5, 0): the conductivity mass is 1.3, and α uses ⟨√m⟩² = 1.3. Summed over the polar modes, α is 1.86, and with a mean phonon of 63 meV the length √(ħ/2mω) is 6.8 Å. The polaron is bound by 120 meV, and its mass is 1.9.", "Holes, at the zone-boundary point k = (0, 0.5, 0): the conductivity mass is 1.7, and α uses ⟨√m⟩² = 2.0. Summed over the polar modes, α is 2.29, and with a mean phonon of 62 meV the length √(ħ/2mω) is 5.6 Å. That is only a few atomic spacings, so the model's values are rough, and the carrier may well trap itself and hop. The polaron is bound by 146 meV, and its mass is 2.9. With the band's anisotropy, the coupling is taken to add to the polaron's mass as α = 2.81 would in a round band. By direction and band, the masses run from about 0.82 to 6.3 or more, so one mass stands for them only roughly.", "The stiffness against its softest strain is too small, or too uncertain, to tell whether the structure is mechanically stable."]}, "run_times": {"this_property": ["r²SCAN DFPT Γ-point phonons, permittivity and Born charges with their ground state (16 atoms, 72 k-points, further k-points of its own for the field's response): 36 s on 16 vCPUs (AMD EPYC).", "r²SCAN single point with band energies (16 atoms, 54 k-points, bands at 56 k-points): 9 s on 16 vCPUs (AMD EPYC).", "Together these used 12 vCPU-minutes."]}}